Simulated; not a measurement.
{"formula": "VMoO5", "space_group": "P4/n", "property": "magnetic ordering temperature, exchange couplings and magnons", "method": {"name": "r²SCAN+U+rVV10 (U = 1 eV on V and 2.7 eV on Mo) fit to collinear orders' energies, with a classical Monte Carlo", "program": "The DFT code and UppASD 6.0.2", "known_error": "On oxides and fluorides with a U it was mostly too low, and came within a quarter of the measured ordering temperature for 7 of 9 in our first test but only 1 of 11 in a second, where it gave 0.1 to 2 times the measured one, and it was far too high for a ferromagnetic iodide."}, "notes": ["The couplings are from the energies of collinear orders, with the relaxed crystal held. 14 runs were made, in cells of up to 28 atoms. The k-meshes have 24 to 48 points.", "The magnons are from linear spin-wave theory without anisotropy.", "The Curie–Weiss temperature is much rougher than an ordering temperature, and can have the wrong sign where couplings compete.", "A coupling's neighbours are the number of such pairs that an atom of its first site has, on average.", "With the same couplings, quantum spins S would have mean-field and Curie–Weiss temperatures (S + 1)/S times as large as these classical ones.", "With a U the couplings and magnons may still be too strong. Classical spins order too low, which can hide that in the temperature.", "The remaining notes are on the crystal's structure and ground state.", "r²SCAN+U+rVV10 can choose the wrong magnetic order, or give one to a crystal that really has none.", "A U can give moments to a compound with one d electron that really has none, as it does the metal SrVO₃, and VO₂, whose ions really pair."], "caution": "Some of these results are doubtful; see the notes after them.", "structure": {"origin_choice": 2, "cell": {"a": 6.553, "c": 4.127}, "sites": [["V", "2c", 0.25, 0.25, 0.3434], ["Mo", "2a", 0.25, 0.75, 0], ["O", "2c", 0.25, 0.25, 0.7326], ["O", "8g", 0.0367, 0.6911, 0.7563]], "relaxed_in": "r²SCAN+U+rVV10 (U = 1 eV on V and 2.7 eV on Mo)", "starting_structure": "a measured one from the Crystallography Open Database"}, "values": {"neel_temperature_K": 17, "mean_field_temperature_K": 37, "curie_weiss_temperature_K": -26, "model_keeps_the_order": true, "magnon_bandwidth_meV": 22, "fastest_magnon_speed_km_per_s": 9.1, "slowest_magnon_speed_km_per_s": 0.09, "mean_spins_with_what_they_induce_μB": {"V": 1.0}, "chief_couplings": [{"pair": "V–V", "distance_Å": 4.13, "neighbours": 2, "spins": "parallel", "J_meV": 0.12}, {"pair": "V–V", "distance_Å": 4.81, "neighbours": 4, "spins": "opposed", "J_meV": 0.06}, {"pair": "V–V", "distance_Å": 5.43, "neighbours": 4, "spins": "opposed", "J_meV": -2.08}, {"pair": "V–V", "distance_Å": 6.55, "neighbours": 4, "spins": "parallel", "J_meV": 0.29}]}, "ground_state": {"method": "r²SCAN+U+rVV10", "program": "dft", "energy_above_hull_meV_per_atom": 5, "magnetic_order": "antiferromagnetic"}, "notes_on_the_results": {"notes": ["They are fitted to E = −Σ J e·e over pairs of unit vectors, so a positive J favours parallel spins. There are 5 couplings, out to 7.7 Å, which take in those of longer bonds. Of the couplings, 1 is too small to tell from none, and taken as none. The fit has no separate term for one bond within that reach. The fit misses the energies by 0.04 meV per spin, where those energies span 8.6 meV per spin.", "All of one atom's couplings add up to: V +9.48 meV. In such a sum each counts as positive where it favours this order. In the model, parallel spins lie 8.1 meV per spin above this order, with the structure held.", "In the model this order is stable against every small turn, so no spiral, canting or other order lies lower.", "Its layers or chains are hardly coupled, or their couplings cancel, and a lone layer or chain of such spins never quite orders. So the Monte Carlo's figure is only an estimate: the temperature at which the order spreads across the finite sample that was simulated, or across one of its layers. Whether and where the real crystal orders would depend on its anisotropy and on quantum fluctuations, which are left out.", "The remaining notes are on the crystal's structure and ground state.", "An estimate puts this formula's other structure higher. It rests on a stored DFT result in the DFT code's r²SCAN+U, shifted by a fit to the scale of the DFT code's r²SCAN+U+rVV10. Only the shift depends on a structure that a learned potential relaxed."]}, "run_times": {"this_property": ["r²SCAN+U+rVV10 single point, 3 runs (spin-polarised): from 14 s (14 atoms, 48 k-points) to 24 s (28 atoms, 24 k-points) on 4 vCPUs (AMD EPYC), summing to 61 s.", "r²SCAN+U+rVV10 single point, 11 runs (28 atoms, spin-polarised): from 11 s (3×3×3 k-mesh) to 24 s (36 k-points) on 16 vCPUs (AMD EPYC), summing to 3.0 min.", "UppASD, classical Heisenberg Monte Carlo temperature scan with the model's ground state and spin waves (2 spins and 14 couplings per cell, supercells of some thousands of spins): 34 s on 16 vCPUs (Intel Xeon).", "Together these used 61 vCPU-minutes."]}}